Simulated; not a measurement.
{"formula": "AgCuZrTe3", "space_group": "C2/m", "property": "surface energy and band edges", "of": {"face": "(4 0 -1)", "termination": "Te, with Cu at 0.41 Å and Te at 1.22 Å beneath it as cut"}, "method": {"name": "r²SCAN+rVV10 on a slab, with HSE06 for the band edges that are marked so", "program": "dft", "known_error": "In our tests on ten faces, ionisation energies were on average 0.4 eV off in HSE06 and 0.8 in r²SCAN, and up to 1.1 and 1.7 too low (MgO), and seven faces' affinities 0.3 and 0.4 eV off on average, and up to 0.9 and 1.2; the surface energy is untested."}, "notes": ["The cut isn't flat, but goes round some atoms.", "The slab is bare and stoichiometric. A learned potential (PET-OMat) chose its cut and starting positions, from which r²SCAN+rVV10 relaxed it, with its middle held. A reconstruction may have been missed.", "The remaining notes are on the crystal's structure and ground state.", "r²SCAN+rVV10 puts Cu's and Ag's filled d levels too high, so such a compound's gap is typically 0.6 to 1.1 eV too narrow, and can close.", "With spin–orbit coupling a gap in r²SCAN+rVV10 is usually too narrow, so it needn't be nearer the real one than the gap without."], "structure": {"cell": {"a": 20.537, "b": 4.095, "c": 7.612, "beta": 95.57}, "sites": [["Ag", "4i", 0.2038, 0, 0.4486], ["Cu", "4i", 0.4562, 0, 0.8586], ["Zr", "4i", 0.1453, 0, 0.0577], ["Te", "4i", 0.0716, 0, 0.3452], ["Te", "4i", 0.2542, 0, 0.7998], ["Te", "4i", 0.4149, 0, 0.1685]], "relaxed_in": "r²SCAN+rVV10", "starting_structure": "a calculated one, made by putting other elements into a structure from the Materials Project or the Crystallography Open Database and relaxing it with the learned potential PET-OMat", "slab": {"atoms": 60, "thickness_A": 22.2, "surface_cell": {"a": 4.1, "b": 17.64, "gamma": 83.3}}}, "values": {"surface_energy_J_per_m2": 0.35, "ionisation_energy_eV": 4.86, "electron_affinity_eV": 4.49, "ionisation_energy_hse06_eV": 5.06, "electron_affinity_hse06_eV": 4.37, "gap_at_face_eV": 0.38, "tensile_surface_stress_averaged_over_directions_N_per_m": 0.2, "outer_atoms_move_out_from_slab_middle_A": {"Te": 0.07}}, "ground_state": {"method": "r²SCAN+rVV10", "program": "dft", "energy_above_hull_meV_per_atom": 0, "magnetic_order": "none"}, "notes_on_the_results": {"notes": ["The cut breaks 2.8 Cu–Te (2.68 Å) and 2.8 Zr–Te (3.12 Å) bonds per nm², besides 1.4 Cu–Cu (2.67 Å) contacts, for the two new faces together.", "The values leave out spin–orbit coupling, which takes the crystal's gap from 0.38 to 0.26 eV, and can move both band edges."]}, "run_times": {"this_property": ["The learned potential PET-OMat, first guess at the structure, which DFT may not use (12 atoms): 10 s on 4 vCPUs (AMD EPYC).", "The learned potential PET-OMat, screening and relaxations of candidate slabs, 3 runs (at most 128 atoms): from 39 s (1 face) to 4.4 min (14 faces) on 16 vCPUs (AMD EPYC), summing to 6.8 min.", "r²SCAN+rVV10 relaxation in a fixed cell, 2 runs (12 k-points, cell with vacuum): 4 s (24 atoms, 5 steps) and 5 s (36 atoms, 6 steps) on one H100 GPU.", "r²SCAN+rVV10 relaxation in a fixed cell, 4 runs (cell with vacuum): from 38 s (36 atoms, 12 k-points, 4 steps) to 2.3 min (60 atoms, 12 k-points, 6 steps) on 16 vCPUs (Intel Xeon), summing to 4.3 min.", "r²SCAN+rVV10 single point, 6 runs: from 26 s (12 atoms, 112 k-points) to 81 s (24 atoms, 8 k-points, cell with vacuum) on 4 vCPUs, summing to 5.9 min.", "r²SCAN+rVV10 single point, 6 runs: from 8 s (12 atoms, 112 k-points) to 76 s (60 atoms, 14 k-points, cell with vacuum) on 16 vCPUs, summing to 3.6 min.", "r²SCAN+rVV10 single point with band energies, 3 runs (cell with vacuum): from 69 s (36 atoms, 28 k-points, bands at 26 k-points) to 5.2 min (60 atoms, 14 k-points, bands at 24 k-points) on 16 vCPUs (Intel Xeon), summing to 9.0 min.", "r²SCAN+rVV10 single point with band energies, 2 runs (12 atoms, bands at 1 k-point): 15 s (80 k-points) and 42 s (64 k-points) on 4 vCPUs (Intel Xeon).", "HSE06 single point with band energies (12 atoms, 64 k-points, bands at 3 k-points): 55 s on 16 vCPUs (Intel Xeon).", "HSE06 single point (12 atoms, 64 k-points): 1.9 min on 16 vCPUs (AMD EPYC 9R45).", "HSE06 single point, 3 runs (cell with vacuum): from 2.5 min (24 atoms, 12 k-points) to 4.9 min (36 atoms, 4 k-points) on 16 vCPUs (Intel Xeon), summing to 11 min.", "Together these used 10 vCPU-hours and 10 s of an H100.", "These runs were for 3 cuts of its faces together."]}}